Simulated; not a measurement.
{"material": "Hf0.5Zr0.5O2 with Ga on 6.25% of the cation sites and compensating vacancies on 1.56% of the O sites, as a (001) film at -2% biaxial strain", "series": ["Hf0.5Zr0.5O2 with 2 X on cation sites and 1 anion vacancy, in a cell of 32 formula units, as a (001) film at -2% strain: the element X changes", "Hf0.5Zr0.5O2 with 2 Ga on cation sites and 1 anion vacancy, in a cell of 32 formula units, as a (001) film: the strain changes", "Fluorite oxides with 2 Ga on cation sites and 1 anion vacancy, in a cell of 32 formula units, as a (001) film at -2% strain: the host changes", "Hf0.5Zr0.5O2 with 2n Ga on cation sites and n anion vacancies, in a cell of 32 formula units, as a (001) film at -2% strain: the number n changes"], "method": "Plane-wave PAW DFT in our DFT code, with static nuclei, in a neutral periodic cell of 32 formula units, Hf15Zr15Ga2O63. Structures were searched with the learned potential PET-MAD, which also proposed the steps, and relaxed on r²SCAN+rVV10's forces at the k-point (¼, ¼, ¼). Values in r²SCAN, PBEsol and LDA are each relaxed again in that functional, on its own lattice, and HSE06's are single points on the r²SCAN+rVV10 structures. Energies, gaps and charges are taken on four k-points that include Γ, after a search for lower electronic states, which also tries spin in the main method, and in the others if the gap is narrow. A gap is between the last filled and the first empty level there, a defect's included. The smooth cutoff is centred at 570 eV, or 510 eV in HSE06. The film is a bulk cell with no surfaces, whose plane is held at this strain from the same composition's stress-free polar phase (positive is tensile). It can stretch and shear out of that plane. The polar phase's long axis is a, its polar and spacer layers alternate along b, and its polar axis is c. Space groups are those of the pure oxides. Each phase was tested for a plateau by relaxing its atoms further, towards 0.001 eV/Å, and then its cell if they moved, and any fall of over 0.5 meV per formula unit was kept. The cations are in one fixed quasi-random arrangement. Coordinations are Hoppe's effective ones, with their weighted bond lengths. PET-MAD tried each compensating vacancy or guest anion on each site in turn, separately in each stress-free phase. The search for the tetragonal phase leans against forms in which Hf and Zr lose their eighth bond, and of two searches for a sevenfold phase, one that keeps it whole is preferred to one that half collapses. Each rival phase is clamped to the same plane, in the lowest of the orientations that fit it best. The polar phase has the film's named orientation, and is listed again in its own lowest one, which is the fair match for its rivals. Lattices are in the first one's axes. The orientations that are tried follow the pure phase's shape and symmetry, so with dopants or vacancies an untried one can lie lower. The other methods keep the main one's orientations, which needn't be their lowest, as the functionals differ in how far they favour a denser one. A phase that wasn't found may last in an orientation that fits less well. Two cells' levels are lined up by the mean electrostatic potential at their O atoms. There is no vibrational, surface or interface energy.", "known_errors": ["The checks against measurements give mean differences, for r²SCAN+rVV10 unless another method is named. Our marks were set beforehand. A value's is in brackets, and changes between compositions or stresses have to be within 50% of their size, with 80% going the right way.", "The polar phase's lattice constants, against measured ones of HfO2 with Ce, Y or Zr and of ZrO2: 0.6% off on 16 values (mark 1%). This met our marks.", "The HSE06 gap, against a film of Hf0.5Zr0.5O2: 6% too high on 1 value (mark 10%). This met our marks.", "The tetragonal phase's energy over the monoclinic's at 0 K, against the heats of that change in hot HfO2 and ZrO2: 28% too high on 2 values (mark 30%); the change is 98% off. This missed our marks.", "Whether the dopants with which one lab found a high remanent polarisation (Y, La, Sr, Ba, Nd, Sm and Er) favour polar over monoclinic HfO2, at 6.25%, more than those with a low one (Al, Ga, In, Mg, Co and Ni): 42 of 42 pairs go the right way. This met our marks. The order within either group wasn't tested.", "Which way HfO2's phases move with more Y, Sr, Ba, Mg or Ce, against experiment: 5 of 6 go the right way. This met our marks. The wrong one is Mg's.", "Other dopants weren't checked, nor the effects of vacancies or strain.", "VASP's r²SCAN+rVV10 differs by 6% on 23 energies (of 36 meV per formula unit on average).", "In undoped crystals, on 33 energies (of 47 meV per formula unit on average), the differences from the RPA are 6% for r²SCAN+rVV10, 33% for r²SCAN, 13% for PBEsol, 35% for LDA and 50% for HSE06.", "A doped cell's stress-free phases are searched twice, the second time harder. So a lower form may remain.", "Another quasi-random arrangement of the dopants changed 84 energies between phases by 24% on average, and 28 meV per formula unit at most."], "doubts": ["Some of these results are doubtful; see the notes after them."], "energy_over_the_polar_phase_meV_per_formula_unit": {"monoclinic (P2₁/c)": {"r²SCAN+rVV10": -26.8, "r²SCAN": -41.3, "PBEsol": -41.7, "LDA": -28.6, "HSE06": -49.2, "methods_agree_on_the_sign": "yes"}, "antipolar orthorhombic (Pbca)": {"r²SCAN+rVV10": -31.2, "r²SCAN": -24.0, "PBEsol": -28.9, "LDA": -33.4, "HSE06": -27.5, "methods_agree_on_the_sign": "yes"}, "tetragonal (P4₂/nmc)": {"r²SCAN+rVV10": 4.8, "r²SCAN": 6.8, "PBEsol": 4.2, "LDA": -8.0, "HSE06": 1.0, "methods_agree_on_the_sign": "no"}, "best-oriented polar": {"r²SCAN+rVV10": -20.9, "r²SCAN": -18.4, "PBEsol": -20.3, "LDA": -22.7, "HSE06": -25.4, "methods_agree_on_the_sign": "yes"}}, "lowest_of_these": {"r²SCAN+rVV10": "antipolar", "r²SCAN": "monoclinic", "PBEsol": "monoclinic", "LDA": "antipolar", "HSE06": "monoclinic"}, "changes": {"from": "Hf0.5Zr0.5O2 with Ga on 6.25% of the cation sites and compensating vacancies on 1.56% of the O sites, as a (001) film at 0% biaxial strain", "the monoclinic (P2₁/c) phase's energy over that of the polar phase in the film's named orientation, in meV per formula unit": {"r²SCAN+rVV10": -1.6, "r²SCAN": -3.2, "PBEsol": 0.1, "LDA": 2.1, "HSE06": -1.9, "methods_agree_on_the_sign": "no"}, "the antipolar orthorhombic (Pbca) phase's energy over that of the polar phase in the film's named orientation, in meV per formula unit": {"r²SCAN+rVV10": -29.1, "r²SCAN": -27.4, "PBEsol": -27.9, "LDA": -29.8, "HSE06": -34.7, "methods_agree_on_the_sign": "yes"}, "the tetragonal (P4₂/nmc) phase's energy over that of the polar phase in the film's named orientation, in meV per formula unit": {"r²SCAN+rVV10": -11.5, "r²SCAN": -10.3, "PBEsol": -12.0, "LDA": -17.9, "HSE06": -16.4, "methods_agree_on_the_sign": "yes", "note": "In the other case the tetragonal cell has lost many of its eighth bonds."}, "the best-oriented polar phase's energy over that of the polar phase in the film's named orientation, in meV per formula unit": {"r²SCAN+rVV10": -20.9, "r²SCAN": -18.4, "PBEsol": -20.3, "LDA": -22.7, "HSE06": -25.4, "methods_agree_on_the_sign": "yes"}, "the polar phase's gap, in eV": {"r²SCAN+rVV10": 0.12, "r²SCAN": 0.1, "PBEsol": 0.09, "LDA": 0.1, "HSE06": 0.13, "methods_agree_on_the_sign": "yes"}, "the polar phase's last filled and first empty levels, in eV": {"HSE06": [0.06, 0.19]}}, "phases": {"polar orthorhombic (Pca2₁)": {"search": "PET-MAD relaxed 17 starts, of which 17 kept this phase, and r²SCAN+rVV10 refined 1.", "r²SCAN+rVV10": {"a_b_c_A": [5.139, 4.926, 5.125], "angles_deg": [90.2, 90.3, 90.0], "volume_per_cation_site_A3": 32.43, "by_element": {"Ga": {"coordination": 5.3, "bond_A": 1.968, "bader_charge_e": 2.02}, "Hf": {"coordination": 6.7, "bond_A": 2.115, "bader_charge_e": 2.72}, "Zr": {"coordination": 6.6, "bond_A": 2.123, "bader_charge_e": 2.68}, "O": {"coordination": 3.4, "bond_A": 2.109, "bader_charge_e": -1.35}}, "mean_anion_shifts_from_fluorite_A": {"tetragonal_along_a": 0.331, "polar_along_c": 0.262, "antipolar_along_c": 0.263}, "mean_stress_in_the_plane_GPa": -9.5, "rms_shift_from_the_pure_phase_A": 0.13}, "r²SCAN": {"a_b_c_A": [5.158, 4.937, 5.136], "angles_deg": [90.2, 90.3, 90.0]}, "PBEsol": {"a_b_c_A": [5.131, 4.923, 5.12], "angles_deg": [90.3, 90.3, 90.0]}, "LDA": {"a_b_c_A": [5.082, 4.886, 5.081], "angles_deg": [90.2, 90.4, 90.0]}, "gap_eV": {"r²SCAN+rVV10": 4.14, "r²SCAN": 4.14, "PBEsol": 3.66, "LDA": 3.69, "HSE06": 5.27}, "lowest_sites_found": [{"what": "anion vacancy", "bonded_sites": ["Ga", "Zr", "Zr"], "nearest_dopant_A": 2.1}]}, "monoclinic (P2₁/c)": {"search": "PET-MAD relaxed 20 starts, of which 20 kept this phase, and r²SCAN+rVV10 refined 4.", "r²SCAN+rVV10": {"a_b_c_A": [5.139, 4.926, 5.345], "angles_deg": [97.7, 90.2, 90.0], "volume_per_cation_site_A3": 33.52, "by_element": {"Ga": {"coordination": 5.3, "bond_A": 1.984, "bader_charge_e": 2.0}, "Hf": {"coordination": 6.6, "bond_A": 2.108, "bader_charge_e": 2.71}, "Zr": {"coordination": 6.5, "bond_A": 2.115, "bader_charge_e": 2.67}, "O": {"coordination": 3.3, "bond_A": 2.104, "bader_charge_e": -1.35}}, "mean_stress_in_the_plane_GPa": -8.5}, "r²SCAN": {"a_b_c_A": [5.158, 4.937, 5.372], "angles_deg": [97.8, 90.2, 90.0]}, "PBEsol": {"a_b_c_A": [5.131, 4.923, 5.352], "angles_deg": [98.0, 90.2, 90.0]}, "LDA": {"a_b_c_A": [5.082, 4.886, 5.303], "angles_deg": [98.0, 90.2, 90.0]}, "gap_eV": {"r²SCAN+rVV10": 4.2, "r²SCAN": 4.26, "PBEsol": 3.68, "LDA": 3.67, "HSE06": 5.35}, "last_filled_and_first_empty_levels'_shifts_from_the_polar_phase_eV": {"HSE06": [-0.08, 0.0]}, "lowest_sites_found": [{"what": "anion vacancy", "bonded_sites": ["Ga", "Hf", "Zr"], "nearest_dopant_A": 2.0}]}, "antipolar orthorhombic (Pbca)": {"search": "PET-MAD relaxed 18 starts, of which 18 kept this phase, and r²SCAN+rVV10 refined 1.", "r²SCAN+rVV10": {"a_b_c_A": [5.139, 4.926, 5.228], "angles_deg": [90.5, 90.0, 90.0], "volume_per_cation_site_A3": 33.09, "by_element": {"Ga": {"coordination": 5.0, "bond_A": 1.985, "bader_charge_e": 2.0}, "Hf": {"coordination": 6.8, "bond_A": 2.132, "bader_charge_e": 2.73}, "Zr": {"coordination": 6.6, "bond_A": 2.141, "bader_charge_e": 2.68}, "O": {"coordination": 3.4, "bond_A": 2.125, "bader_charge_e": -1.35}}, "mean_stress_in_the_plane_GPa": 0.2}, "r²SCAN": {"a_b_c_A": [5.158, 4.937, 5.238], "angles_deg": [90.5, 90.0, 90.0]}, "PBEsol": {"a_b_c_A": [5.131, 4.923, 5.223], "angles_deg": [90.5, 89.9, 90.0]}, "LDA": {"a_b_c_A": [5.082, 4.886, 5.183], "angles_deg": [90.5, 89.9, 90.0]}, "gap_eV": {"r²SCAN+rVV10": 4.09, "r²SCAN": 4.16, "PBEsol": 3.6, "LDA": 3.58, "HSE06": 5.25}, "last_filled_and_first_empty_levels'_shifts_from_the_polar_phase_eV": {"HSE06": [-0.06, -0.08]}, "lowest_sites_found": [{"what": "anion vacancy", "bonded_sites": ["Ga", "Zr", "Zr"], "nearest_dopant_A": 2.1}]}, "tetragonal (P4₂/nmc)": {"search": "PET-MAD relaxed 26 starts, of which 26 kept this phase, and r²SCAN+rVV10 refined 4.", "r²SCAN+rVV10": {"a_b_c_A": [5.139, 4.926, 5.217], "angles_deg": [88.6, 90.4, 90.0], "volume_per_cation_site_A3": 33.01, "by_element": {"Ga": {"coordination": 4.0, "bond_A": 1.868, "bader_charge_e": 1.99}, "Hf": {"coordination": 6.4, "bond_A": 2.116, "bader_charge_e": 2.73}, "Zr": {"coordination": 6.4, "bond_A": 2.134, "bader_charge_e": 2.69}, "O": {"coordination": 3.2, "bond_A": 2.108, "bader_charge_e": -1.35}}, "mean_stress_in_the_plane_GPa": -3.5, "rms_shift_from_the_pure_phase_A": 0.24, "share_of_Hf_and_Zr_with_eight_bonds_of_those_that_vacancies_allow": 0.53}, "r²SCAN": {"a_b_c_A": [5.158, 4.937, 5.241], "angles_deg": [88.3, 90.3, 90.0]}, "PBEsol": {"a_b_c_A": [5.131, 4.923, 5.205], "angles_deg": [88.5, 90.4, 90.0]}, "LDA": {"a_b_c_A": [5.082, 4.886, 5.121], "angles_deg": [89.6, 89.9, 90.0]}, "gap_eV": {"r²SCAN+rVV10": 4.61, "r²SCAN": 4.6, "PBEsol": 4.08, "LDA": 4.09, "HSE06": 5.74}, "last_filled_and_first_empty_levels'_shifts_from_the_polar_phase_eV": {"HSE06": [-0.16, 0.31]}, "lowest_sites_found": [{"what": "anion vacancy", "bonded_sites": ["Ga", "Hf", "Hf", "Hf"], "nearest_dopant_A": 2.4}]}, "best-oriented polar": {"search": "PET-MAD relaxed 18 starts, of which 18 kept this phase, and r²SCAN+rVV10 refined 1.", "r²SCAN+rVV10": {"a_b_c_A": [5.139, 4.926, 5.263], "angles_deg": [90.0, 90.2, 90.0], "volume_per_cation_site_A3": 33.3, "by_element": {"Ga": {"coordination": 5.1, "bond_A": 1.97, "bader_charge_e": 2.01}, "Hf": {"coordination": 6.7, "bond_A": 2.127, "bader_charge_e": 2.73}, "Zr": {"coordination": 6.5, "bond_A": 2.135, "bader_charge_e": 2.68}, "O": {"coordination": 3.3, "bond_A": 2.12, "bader_charge_e": -1.35}}, "mean_stress_in_the_plane_GPa": -0.6}, "r²SCAN": {"a_b_c_A": [5.158, 4.937, 5.281], "angles_deg": [90.0, 90.2, 90.0]}, "PBEsol": {"a_b_c_A": [5.131, 4.923, 5.255], "angles_deg": [90.0, 90.2, 90.0]}, "LDA": {"a_b_c_A": [5.082, 4.886, 5.207], "angles_deg": [90.0, 90.3, 90.0]}, "gap_eV": {"r²SCAN+rVV10": 4.01, "r²SCAN": 4.03, "PBEsol": 3.57, "LDA": 3.57, "HSE06": 5.13}, "last_filled_and_first_empty_levels'_shifts_from_the_polar_phase_eV": {"HSE06": [-0.08, -0.21]}}, "non-polar orthorhombic (Pbcn)": {"not_found": "It wasn't found without stress, so it wasn't tried as a film."}}, "r²SCAN+rVV10_structure_of_the_polar_phase": {"cell_A": [[10.277, 0.0, 0.0], [0.0, 9.853, 0.0], [-0.061, -0.041, 10.249]], "fractional_positions": {"Ga": "0.9995 0.0081 0.0077; 0.2228 0.4950 0.2677", "Hf": "0.0166 0.0090 0.5018; 0.9851 0.2345 0.7579; 0.0144 0.5080 0.5018; 0.9936 0.7428 0.2477; 0.2667 0.2412 0.5002; 0.2646 0.7340 0.4888; 0.4821 0.2483 0.2504; 0.4831 0.2469 0.7512; 0.5227 0.5111 0.9961; 0.5156 0.5100 0.4947; 0.4885 0.7388 0.2481; 0.7315 0.0111 0.7488; 0.7651 0.2404 0.9986; 0.7672 0.2401 0.5005; 0.7717 0.7463 0.9995", "Zr": "0.9854 0.2401 0.2497; 0.0200 0.5090 0.0037; 0.9832 0.7450 0.7495; 0.2330 0.0101 0.2471; 0.2443 0.0096 0.7446; 0.2608 0.2464 0.0089; 0.2325 0.5105 0.7462; 0.2698 0.7289 0.0145; 0.5104 0.0126 0.9969; 0.5154 0.0089 0.4960; 0.4795 0.7408 0.7432; 0.7336 0.0112 0.2457; 0.7391 0.5090 0.2491; 0.7352 0.5108 0.7471; 0.7670 0.7415 0.4962", "O": "0.1310 0.1478 0.1329; 0.1181 0.1442 0.3810; 0.1348 0.1488 0.6316; 0.1125 0.1018 0.8880; 0.0662 0.4092 0.1841; 0.1834 0.4103 0.4374; 0.0619 0.4105 0.6849; 0.1824 0.4082 0.9223; 0.1449 0.6309 0.1365; 0.1157 0.6408 0.3768; 0.1308 0.6476 0.6244; 0.1223 0.6589 0.8818; 0.0832 0.8950 0.1397; 0.1776 0.9036 0.4168; 0.0716 0.9110 0.6797; 0.3813 0.1097 0.1263; 0.3678 0.1035 0.3746; 0.3832 0.1060 0.6254; 0.3605 0.1189 0.8745; 0.3153 0.3509 0.1856; 0.4355 0.3360 0.4338; 0.3160 0.3412 0.6788; 0.4352 0.3432 0.9327; 0.3993 0.6170 0.1124; 0.3642 0.5966 0.3607; 0.3798 0.6033 0.6169; 0.3712 0.6056 0.8714; 0.3246 0.8438 0.1788; 0.4335 0.8343 0.4268; 0.3145 0.8403 0.6632; 0.3850 0.8672 0.9091; 0.6292 0.1495 0.1226; 0.6187 0.1491 0.3732; 0.6316 0.1484 0.6249; 0.6125 0.1469 0.8746; 0.5677 0.4147 0.1799; 0.6853 0.4123 0.4335; 0.5645 0.4155 0.6802; 0.6898 0.4133 0.9285; 0.6432 0.6475 0.1241; 0.6190 0.6451 0.3731; 0.6292 0.6491 0.6216; 0.6180 0.6529 0.8740; 0.5681 0.9089 0.1717; 0.6820 0.9110 0.4261; 0.5627 0.9133 0.6799; 0.6731 0.9083 0.9270; 0.8833 0.1001 0.1195; 0.8683 0.1019 0.3755; 0.8836 0.1028 0.6254; 0.8575 0.1101 0.8715; 0.8158 0.3362 0.1788; 0.9326 0.3384 0.4318; 0.8179 0.3363 0.6840; 0.9409 0.3339 0.9364; 0.8904 0.6093 0.1256; 0.8714 0.6051 0.3742; 0.8803 0.6045 0.6244; 0.8708 0.6077 0.8767; 0.8239 0.8422 0.1798; 0.9354 0.8416 0.4256; 0.8159 0.8423 0.6765; 0.9346 0.8526 0.9248"}}, "notes_on_the_results": {"doubts": ["The cell that is listed as tetragonal is so only on average. It has distorted with the cell's own period, and only 53% of the Hf and Zr that could have eight bonds keep them. An undistorted tetragonal phase would lie higher."]}, "run_times": ["one phase's search with PET-MAD, and its r²SCAN+rVV10 relaxations in our DFT code, 5 runs (95 atoms): 739 to 1,706 s each on 4 vCPUs (AMD EPYC).", "one phase's search with PET-MAD, and its r²SCAN+rVV10 relaxations in our DFT code, 5 runs (95 atoms): 730 to 2,903 s each on 8 vCPUs (AMD EPYC).", "tighter r²SCAN+rVV10 relaxations of the phases in our DFT code, 6 runs (95 atoms): 56 to 259 s each on 8 vCPUs (AMD EPYC, Intel Xeon).", "one phase's r²SCAN+rVV10 relaxations in our DFT code as a clamped film, with starts and steps from PET-MAD, 5 runs (95 atoms): 195 to 617 s each on 8 vCPUs (AMD EPYC, Intel Xeon).", "r²SCAN+rVV10 single points in our DFT code, with a search for lower electronic states and Bader charges (95 atoms): 3,328 s on 8 vCPUs (Intel Xeon).", "the phases, bands and saddle relaxed again in r²SCAN, in our DFT code, with steps from PET-MAD (95 atoms): 2,425 s on 8 vCPUs (Intel Xeon).", "tighter r²SCAN relaxations of the phases in our DFT code (95 atoms): 293 s on 8 vCPUs (AMD EPYC).", "r²SCAN single points in our DFT code, with a search for lower electronic states (95 atoms): 1,111 s on 8 vCPUs (AMD EPYC).", "the phases, bands and saddle relaxed again in PBEsol, in our DFT code, with steps from PET-MAD (95 atoms): 1,555 s on 8 vCPUs (Intel Xeon).", "tighter PBEsol relaxations of the phases in our DFT code (95 atoms): 193 s on 8 vCPUs (AMD EPYC).", "PBEsol single points in our DFT code, with a search for lower electronic states (95 atoms): 165 s on 8 vCPUs (AMD EPYC).", "the phases, bands and saddle relaxed again in LDA, in our DFT code, with steps from PET-MAD (95 atoms): 3,446 s on 8 vCPUs (Intel Xeon).", "tighter LDA relaxations of the phases in our DFT code (95 atoms): 337 s on 8 vCPUs (Intel Xeon).", "LDA single points in our DFT code, with a search for lower electronic states (95 atoms): 279 s on 8 vCPUs (Intel Xeon).", "HSE06 single points in our DFT code, with a search for lower electronic states (95 atoms): 73 s on one H100."]}